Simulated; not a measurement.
{"formula": "BaCu2GeS4", "space_group": "P3_121", "property": "a calculation that gave no result", "of": "the paramagnet's gap, local moments and mass enhancement, from its d electrons' repulsion", "method": {"name": "DFT+DMFT, starting from the crystal as relaxed in r²SCAN", "program": "Quantum ESPRESSO 7.5", "settings": {"double_counting": "fixed", "kelvin": 600, "anion_u": true}, "in_general": "Dynamical mean-field theory solves open d shells' density–density repulsion by quantum Monte Carlo, without magnetic order, spin–orbit coupling or correlations between atoms. It starts from DFT, with a fixed U lowering anions' p levels. U is from linear response (±0.5 eV), and J 70% of the atom's. Gaps are mostly within 1 eV of measurement (Fe₂O₃'s is nearly doubled), γ within about threefold. Some Mott insulators stay metallic. Its bands are r²SCAN's, or PBEsol's if that loop fails, lets a d count run away or loses a high spin. In our tests its gaps on r²SCAN's and PBEsol's bands differed by up to about 0.8 eV, either way. On r²SCAN's its γ was lower in 9 of 10 metals, typically by 15%, and so further below measurement in 8. On r²SCAN's bands over a third of the high-spin oxides of Mn, Fe and Co didn't settle, and so got no values. On PBEsol's, the fluoride MnF₂'s gap is 2 to 4 eV too narrow. Quantum ESPRESSO gives the bands and U. TRIQS gives the orbitals and lattice sums, and w2dynamics the Monte Carlo, which TRIQS repeats. Our own scripts run the loop, fit the self-energy, and derive gaps, masses and γ."}, "notes": ["Its times may leave out other runs that it had begun."], "structure": {"cell": {"a": 6.229, "c": 15.446}, "sites": [["Ba", "3a", 0.4318, 0, "1/3"], ["Cu", "6c", 0.0684, 0.4218, 0.4221], ["Ge", "3b", 0.2886, 0, "5/6"], ["S", "6c", 0.0461, 0.5306, 0.0528], ["S", "6c", 0.0944, 0.7632, 0.498]], "relaxed_in": "r²SCAN", "starting_structure": "a measured one from the Crystallography Open Database"}, "notes_on_the_results": {"notes": ["In PBEsol without spin, the d shell of Cu has under 0.25 states in the nearest 1.5 eV of the filled bands or of the empty ones. That is this method's cut-off, so it finds no open shell to correlate."], "on_the_method": {"caveats": ["It was published in P3₁, but has P3₁21 within 0.1 Å."]}}, "run_times": {"this_calculation": ["Quantum ESPRESSO, PBEsol ground state with its orbital projections (24 atoms): 40 s on 16 vCPUs (AMD EPYC)."]}}